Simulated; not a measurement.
{"formula": "ScPdPtAl", "space_group": "F-43m", "property": "Bader charges", "method": {"name": "r²SCAN, with Bader's analysis of the density", "program": "our DFT code", "known_error": "In our tests on over 100 crystals, our DFT code's and VASP's mean charges of an element differed by 0.01 e in the median, and by about 0.3 e at most, in perchlorates, where our DFT code's match a calculation with all the electrons."}, "notes": ["A Bader charge is not an oxidation state: in a salt it's usually smaller, and in an alloy it also counts how the atoms share the space.", "Our own script averages the atoms' charges, and gives any maximum of the density on a bond between two like atoms of a non-metal or metalloid to those atoms.", "Electrons between the atoms, as in an electride, count as an atom's unless the density has a maximum there.", "The values leave out spin–orbit coupling."], "values": {"mean_charges_e": {"Sc": 1.66, "Pd": -1.14, "Pt": -2.12, "Al": 1.6}, "mean_basin_volumes_Å3": {"Sc": 9.5, "Pd": 20.4, "Pt": 25.8, "Al": 8.1}}, "structure": {"cell": {"a": 6.341}, "sites": [["Sc", "4a", 0, 0, 0], ["Pd", "4c", 0.25, 0.25, 0.25], ["Pt", "4d", 0.75, 0.75, 0.75], ["Al", "4b", 0.5, 0.5, 0.5]], "relaxed_in": "r²SCAN", "starting_structure": "a calculated one from the Open Quantum Materials Database"}, "ground_state": {"method": "r²SCAN", "program": "our DFT code", "energy_above_hull_meV_per_atom": 21, "magnetic_order": "none"}, "run_times": {"this_property": ["Our DFT code, r²SCAN single point with Bader charges (4 atoms, 15×15×15 k-mesh): 13 s on 4 vCPUs (AMD EPYC)."]}}